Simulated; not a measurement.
{"formula": "Ba5MgIn4", "space_group": "P4/mmm", "property": "plasma frequency and Fermi velocity", "method": {"name": "r²SCAN", "program": "The DFT code and BoltzTraP2 26.3.1", "known_error": "In our tests on 28 metals, its plasma frequencies missed the measured ones by 13% in the median and were mostly too high, most of all in the magnets Fe and FeSn, at 1.7 and 2.6 times the measured."}, "notes": ["BoltzTraP2 interpolated the bands from 144 irreducible k-points. The sums over the Fermi surface are at 300 K, without spin–orbit coupling. The plasma frequency is Drude's, unscreened. All electrons are taken to have one mean free path λ, which isn't calculated. Correlations that make electrons heavier are left out."], "structure": {"cell": {"a": 4.271, "c": 21.615}, "sites": [["Ba", "1a", 0, 0, 0], ["Ba", "2g", 0, 0, 0.1969], ["Ba", "2g", 0, 0, 0.3912], ["Mg", "1d", 0.5, 0.5, 0.5], ["In", "2h", 0.5, 0.5, 0.0989], ["In", "2h", 0.5, 0.5, 0.2959]], "relaxed_in": "r²SCAN", "starting_structure": "a calculated one from the Alexandria database"}, "values": {"plasma_frequency_eV": 3.45, "rms_fermi_velocity_1e5_m_per_s": 4.92, "resistivity_times_mean_free_path_1e-16_ohm_m2": 22.1, "lowest_plasma_frequency_eV": 2.22, "highest_plasma_frequency_eV": 3.93, "resistivity_times_mean_free_path_along_best_axis_1e-16_ohm_m2": 17.5, "resistivity_times_mean_free_path_along_worst_axis_1e-16_ohm_m2": 46.5}, "ground_state": {"method": "r²SCAN", "program": "dft", "energy_above_hull_meV_per_atom": 71, "magnetic_order": "none"}, "notes_on_the_results": {"notes": ["The plasma frequency is 3.93 eV in the ab plane and 2.22 along c, with a root mean square of 3.45. On their own k-mesh, these sums have 0.74 states per eV and atom at the Fermi level.", "The resistivity times λ is 17.5 × 10⁻¹⁶ Ω m² in the ab plane and 46.5 along c, with a harmonic mean of 22.1."]}, "run_times": {"this_property": ["r²SCAN single point with band energies (10 atoms, 128 k-points, bands at 40 k-points): 38 s on 4 vCPUs (Intel Xeon).", "r²SCAN single point with band energies, 4 runs (10 atoms, 128 k-points): from 9 s (bands at 70 k-points) to 24 s (bands at 320 k-points) on 16 vCPUs (AMD EPYC), summing to 69 s.", "BoltzTraP2, band interpolation and Boltzmann transport, 3 runs (10 atoms, 11 bands): from 6 s (40 irreducible k-points) to 8 s (70 irreducible k-points) on 4 vCPUs (AMD EPYC), summing to 21 s.", "Together these used 22 vCPU-minutes."]}}